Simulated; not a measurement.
{"formula": "Sr2ZnS3", "space_group": "Pnma", "property": "point defect", "of": {"defect": "Sr vacancy", "site": ["Sr", "4c", 0.2424, 0.25, 0.9579]}, "method": {"name": "HSE06 supercell at one k-point, with the atoms held where r²SCAN left them after a search in PBEsol, and corrected for its size", "program": "VASP 6.6.1, with our DFT code for the band gap and the permittivities, and pydefect 0.10.1 for the correction"}, "notes": ["At a charge of 0 or above, the vacancy's holes can bond the anions around it in many ways. So further starting structures brought those anions together, or moved one towards the empty site. The most promising new structures, if any, were also relaxed in r²SCAN, and count where it finds them clearly lower. A still lower one isn't ruled out.", "Only the nearest neighbours are listed, so longer bonds may be left out.", "The remaining notes are on the crystal's structure and ground state.", "The gap in r²SCAN is typically 20 to 30% too narrow, by our tests."], "caution": "Some of these results are doubtful; see the notes after them.", "structure": {"cell": {"a": 8.481, "b": 4.072, "c": 16.438}, "sites": [["Sr", "4c", 0.0804, 0.25, 0.2149], ["Sr", "4c", 0.2424, 0.25, 0.9579], ["Zn", "4c", 0.128, 0.25, 0.6338], ["S", "4c", 0.0061, 0.25, 0.4006], ["S", "4c", 0.1812, 0.25, 0.7737], ["S", "4c", 0.3737, 0.25, 0.5719]], "relaxed_in": "r²SCAN", "starting_structure": "a calculated one from the Materials Project"}, "values": {"host_band_gap_eV": 3.38, "stable_charges": [2, 0, -2], "transition_levels": [{"charges": "+2/0", "above_valence_band_eV": 0.7, "below_conduction_band_eV": 2.68}, {"charges": "0/-2", "above_valence_band_eV": 1.09, "below_conduction_band_eV": 2.29}]}, "ground_state": {"method": "r²SCAN", "program": "our DFT code", "energy_above_hull_meV_per_atom": 36, "magnetic_order": "none"}, "notes_on_the_results": {"notes": ["Charges from +4 to −2 were calculated, in a supercell of 96 atoms whose images lie 11.8 Å apart. There, at one mean-value k-point, away from Γ, VASP relaxed 49 defect structures with PBEsol, and then, with r²SCAN, the best at each charge that the defect held. A relaxation stops, often at its first step in the second functional, once it is predicted to gain under 4 meV more in the first or 8 meV in the second, and that gain is counted. One that runs out of steps may have up to 50 meV left. The size correction (after Kumagai and Oba) uses a static permittivity of 11.5 to 12.2 by axis. Of two sites it is on the one that is lowest at a charge of −2, by 0.35 eV in PBEsol. Its other charges were started only there, and on another site its levels may differ.", "VASP then ran HSE06 on seven of the defect's structures and on the perfect cell, with the atoms held. Those are the states that were stable in r²SCAN or might become so, and the hybrid hasn't tested any other charge. The valence-band top is the perfect cell's highest level, moved by r²SCAN's step from its k-point to the true top, and the gap of 3.4 eV is HSE06's by our DFT code.", "As the Fermi level rises through the gap, the defect's charge goes from +2 to 0, then −2. (+2/0) lies 0.70 eV above the valence-band top and 2.68 eV below the conduction-band bottom. It takes more than one electron at once (negative U), and there the charge +1 lies 0.80 eV higher. (0/−2) lies 1.09 eV above the valence-band top and 2.29 eV below the conduction-band bottom. It takes more than one electron at once (negative U), and there the charge −1 lies 0.54 eV higher.", "Counting from the valence-band top, the study from r²SCAN's energies, in the same gap, has (+2/0) at 0.66 eV; (0/−2) at 1.02 eV.", "At a charge of −2, its 7 nearest S (at first 2.94 to 3.23 Å away) move about 0.1 Å outwards. At a charge of 0, one S atom nearby moves 1.0 Å towards the site, and then has 1 S at 2.12 Å and 1 Zn at 2.39 Å, while one other S atom moves 1.0 Å towards the site. At a charge of +2, one S atom nearby moves 2.5 Å, into the empty site, and then has 2 S at 2.08 Å.", "HSE06 often makes so wide a gap too narrow, by a few tenths of an eV or, in the widest, by over 2 eV, so levels may lie further from one edge or both than is given, and one just inside the true gap may be missed."], "on_the_method": {"known_error": "This sort of defect wasn't checked systematically, but donors' levels deeper than 0.1 eV were 0.3 eV from measured ones on average, and anion vacancies' 0.5 eV."}}, "run_times": {"this_property": ["Our DFT code, r²SCAN single point (24 atoms, 16 k-points): 11 s on 4 vCPUs (AMD EPYC 9R45).", "Our DFT code, HSE06 single point (24 atoms, 24 k-points): 1.8 min on 32 vCPUs (AMD EPYC).", "Our DFT code, r²SCAN single point with band energies (24 atoms, 32 k-points, bands at 4 k-points): 33 s on 4 vCPUs (AMD EPYC).", "Our DFT code, r²SCAN DFPT Γ-point phonons, permittivity and Born charges with their ground state (24 atoms, 30 k-points, further k-points of its own for the field's response): 2.3 min on 16 vCPUs (AMD EPYC).", "pydefect, finite-size charge corrections, 57 runs: 2 to 10 s each on 4 vCPUs, summing to 2.7 min.", "Its runs, timed or not, include those on the perfect crystal, and the semilocal search for the defect's structures."]}}